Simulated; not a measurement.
{"formula": "CeMgNi4", "space_group": "F-43m", "property": "Bader charges", "method": {"name": "r²SCAN, with Bader's analysis of the density", "program": "our DFT code", "known_error": "In our tests on over 100 crystals, our DFT code's and VASP's mean charges of an element differed by 0.01 e in the median, and by about 0.3 e at most, in perchlorates, where our DFT code's match a calculation with all the electrons."}, "notes": ["A Bader charge is not an oxidation state: in a salt it's usually smaller, and in an alloy it also counts how the atoms share the space.", "Our own script averages the atoms' charges, and gives any maximum of the density on a bond between two like atoms of a non-metal or metalloid to those atoms.", "Electrons between the atoms, as in an electride, count as an atom's unless the density has a maximum there.", "The remaining notes are on the crystal's structure and ground state.", "r²SCAN leaves the 4f electron of trivalent Ce at the Fermi level, which can make an insulator a metal. A partly filled 4f shell has several states in r²SCAN, and a calculation can end in one that is up to 0.1 eV per atom above the lowest."], "values": {"mean_charges_e": {"Ce": 1.15, "Mg": 1.52, "Ni": -0.67}, "mean_basin_volumes_Å3": {"Ce": 18.7, "Mg": 5.9, "Ni": 14.9}}, "structure": {"cell": {"a": 6.962}, "sites": [["Ce", "4a", 0, 0, 0], ["Mg", "4c", 0.25, 0.25, 0.25], ["Ni", "16e", 0.6236, 0.6236, 0.6236]], "relaxed_in": "r²SCAN", "starting_structure": "a calculated one from the Materials Project"}, "ground_state": {"method": "r²SCAN", "program": "our DFT code", "energy_above_hull_meV_per_atom": 0, "magnetic_order": "none"}, "run_times": {"this_property": ["Our DFT code, r²SCAN single point with Bader charges (6 atoms, 1,024 k-points): 17 s on 4 vCPUs (AMD EPYC)."]}}